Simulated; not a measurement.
{"material": "VB₂ on AlN(000-1)", "family": "contacts to nitride semiconductors", "design": {"semiconductor": "AlN", "face": "(000-1)", "contact": "VB2"}, "name": "VB₂ on AlN(000-1)", "semiconductor": "AlN", "semiconductor_face": "(000-1)", "contact": "VB2", "contact_structure": "relaxed from COD 2107290", "contact_space_group": "P6/mmm", "spin": "none, so any magnetic order is left out", "terminating_element": null, "segregated_element": null, "method": "Periodic cells of alternating semiconductor and contact, each with two interfaces and its own orientation of the contact, which takes the strain. The learned potential PET-MAD chose each cell's endings and arrangement. Our DFT code then relaxed all but the semiconductor's middle in r²SCAN (PAW, 480 eV). A barrier joins r²SCAN's Fermi level to the bulk's HSE06 band edges through the electrostatic potential in that middle, with spin–orbit coupling in the valence edge. It is the named face's, and the interface energy is the mean of that face's and the opposite one's. The interface energy is against the bulk semiconductor and the strained contact, whose strain energy is the learned potential's, at the chemical potentials given, which are in the middle of any range that is left free, and against the pure element for any added atoms. That with no reservoir has each cell at the potentials that favour it least, of those that the two crystals allow. A relaxation has settled once its forces are under 0.12 eV/Å and the next step promises under 0.03 eV, or once they are under 0.35 eV/Å and two steps have gained under 0.03 eV.", "check_against_measurements": {"summary": "This method failed its comparison with measurements on such contacts. Against published electron barriers of 13 contacts on GaN and AlN, it was 1.16 eV off (root mean square), though studies of n-type and p-type layers differ by more than that among themselves. Within one study, the difference between two contacts was 1.00 eV off, which is worse than the 0.42 eV of predicting none. AlGaN₂, BN, most compounds and interface energies are unchecked. That comparison came before the search was made to favour stoichiometric faces, and a rerun of most of its cases was still worse than predicting none. The calculated gaps of GaN and AlN are 3.15 and 5.61 eV, against a measured 3.43 (Liu et al., MRS Proceedings) and 6.02 (Physical Review B 82, 075208, 2010). So these values are this method's, and aren't known to be a real contact's.", "properties": {}}, "notes": ["on this polar face the barrier is rough, as the potential's slope in the semiconductor's middle is followed in a straight line to the face", "every interface is clean and at 0 K; the search lets the outer 3 to 4 Å of each crystal mix, which for a reactive metal can take up most or all of the contact, as that may be only 11 Å thick", "the search is short and can miss the lowest arrangement, and the barriers have no image lowering or band bending", "the k-mesh is shifted to leave out the zone's centre, so states at a band's very edge aren't sampled; a negative barrier means that the Fermi level lies in the band, and its size is rough", "VASP supplied the band edges' small steps from the k-mesh to the true extrema, and the spin–orbit shift", "in choosing the cells, any more or less N than a stoichiometric face has was priced at whichever end of the semiconductor's range of chemical potentials favours it least", "the search could add or remove outer atoms, so the element that meets the contact needn't be the one that usually ends this face"], "electron_barrier_eV": 2.4, "hole_barrier_eV": 3.21, "hse06_band_gap_eV": 5.61, "interface_energy_J_per_m2": 2.58, "interface_energy_with_no_reservoir_J_per_m2": 2.7, "values_are": "means over the cells", "cells_without_a_result": 0, "barrier_standard_error_eV": 0.36, "barrier_standard_error_is": "from these cells' scatter", "chemical_potentials_against_the_elements_eV": {"Al": -1.63, "N": -1.63, "V": -1.16, "B": -0.58}, "cells": [{"contact_face": "(0001)", "contact_strains_percent": [4.0, 4.0], "area_angstrom2": 25.1, "formula": "Al27B30N27V15", "electron_barrier_eV": 2.81, "hole_barrier_eV": 2.8, "interface_energy_J_per_m2": 2.04, "rough_electron_barrier_at_the_opposite_face_eV": 3.26, "k_mesh": [6, 6, 1], "largest_force_eV_per_angstrom": 0.117, "relaxation_settled": true, "thickest_mixed_layer_angstrom": 0.0, "contact_atoms": 45, "contact_atoms_over_3.6_angstrom_from_the_semiconductors": 36, "structure_from_the_learned_potential": {"lattice_angstrom": [[4.659, 2.69, 0.0], [-4.659, 2.69, 0.0], [-3.105, -0.001, 38.063]], "species": ["B", "B", "B", "B", "B", "B", "V", "V", "V", "B", "B", "B", "B", "B", "B", "Al", "Al", "Al", "N", "N", "N", "Al", "Al", "Al", "N", "N", "N", "Al", "Al", "Al", "N", "N", "N", "Al", "Al", "Al", "N", "N", "N", "Al", "Al", "Al", "N", "N", "N", "Al", "Al", "Al", "N", "N", "N", "Al", "Al", "Al", "N", "N", "N", "Al", "Al", "Al", "N", "N", "N", "Al", "Al", "Al", "N", "N", "N", "V", "V", "V", "B", "B", "B", "B", "B", "B", "V", "V", "V", "B", "B", "B", "B", "B", "B", "V", "V", "V", "B", "B", "B", "B", "B", "B", "V", "V", "V"], "cartesian_positions_angstrom": [[-0.004, 1.795, -15.482], [-3.109, 1.795, -15.482], [3.102, 1.795, -15.482], [-1.556, 2.691, -15.474], [1.55, 2.691, -15.474], [-0.003, 0.002, -15.474], [-1.556, 0.899, -14.023], [-0.003, 3.589, -14.023], [1.55, 0.899, -14.023], [-1.555, 2.691, -12.483], [1.551, 2.691, -12.483], [-4.661, 2.691, -12.483], [-3.108, 1.794, -12.474], [-1.555, 4.484, -12.474], [-0.002, 1.794, -12.474], [-0.001, 0.0, -10.262], [1.553, 2.69, -10.262], [-1.553, 2.69, -10.262], [1.552, 0.896, -9.669], [-1.554, 0.897, -9.669], [0.0, 3.587, -9.67], [-1.554, 0.897, -7.759], [-0.0, 3.586, -7.759], [1.552, 0.897, -7.759], [1.552, 2.69, -7.174], [4.658, 2.69, -7.173], [-1.554, 2.69, -7.174], [-1.552, 2.69, -5.269], [0.0, 0.0, -5.269], [1.553, 2.69, -5.269], [1.553, 0.896, -4.682], [-1.554, 0.896, -4.682], [-0.0, 3.586, -4.682], [1.553, 0.897, -2.781], [-1.553, 0.897, -2.781], [0.0, 3.586, -2.781], [-1.553, 2.69, -2.193], [0.0, 0.0, -2.193], [1.553, 2.69, -2.193], [-1.553, 2.69, -0.294], [0.0, 0.0, -0.294], [1.553, 2.69, -0.294], [1.553, 0.897, 0.294], [-1.553, 0.897, 0.294], [0.0, 3.586, 0.294], [1.553, 0.897, 2.193], [-1.553, 0.897, 2.193], [0.0, 3.586, 2.193], [-1.553, 2.69, 2.781], [0.0, 0.0, 2.781], [1.553, 2.69, 2.781], [-1.552, 2.69, 4.672], [0.001, 0.0, 4.672], [1.554, 2.69, 4.672], [1.554, 0.896, 5.281], [-1.552, 0.896, 5.281], [0.0, 3.586, 5.281], [0.0, 3.586, 7.167], [-3.105, 3.586, 7.167], [-1.552, 0.896, 7.167], [1.554, 2.689, 7.781], [-1.552, 2.689, 7.781], [4.66, 2.689, 7.781], [1.555, 2.689, 9.662], [-1.551, 2.689, 9.662], [0.002, -0.0, 9.662], [0.002, 3.585, 10.241], [-3.104, 3.585, 10.241], [-1.551, 0.896, 10.241], [-1.553, 0.896, 12.195], [1.552, 0.896, 12.195], [-0.0, 3.585, 12.195], [1.551, 4.481, 13.534], [-0.002, 1.792, 13.534], [3.104, 1.792, 13.534], [1.551, 2.688, 13.541], [4.657, 2.688, 13.541], [-1.555, 2.688, 13.541], [-0.002, 3.584, 15.122], [1.55, 0.894, 15.122], [3.103, 3.584, 15.122], [3.103, 1.791, 16.58], [1.55, 2.688, 16.58], [-0.003, 1.791, 16.58], [-1.556, 2.688, 16.58], [1.55, 4.481, 16.58], [4.656, 2.688, 16.58], [3.104, 3.585, 18.094], [-0.002, 3.585, 18.094], [1.551, 0.895, 18.094], [3.103, 1.792, 19.586], [1.55, 2.689, 19.585], [-0.003, 1.792, 19.586], [-1.556, 2.689, 19.585], [1.55, 4.482, 19.586], [4.656, 2.689, 19.585], [3.104, 3.586, 21.085], [-0.002, 3.586, 21.085], [1.551, 0.897, 21.085]]}, "structure_relaxed_in_r2scan": {"lattice_angstrom": [[4.659, 2.69, 0.0], [-4.659, 2.69, 0.0], [-3.102, -0.006, 37.92]], "species": ["B", "B", "B", "B", "B", "B", "V", "V", "V", "B", "B", "B", "B", "B", "B", "Al", "Al", "Al", "N", "N", "N", "Al", "Al", "Al", "N", "N", "N", "Al", "Al", "Al", "N", "N", "N", "Al", "Al", "Al", "N", "N", "N", "Al", "Al", "Al", "N", "N", "N", "Al", "Al", "Al", "N", "N", "N", "Al", "Al", "Al", "N", "N", "N", "Al", "Al", "Al", "N", "N", "N", "Al", "Al", "Al", "N", "N", "N", "V", "V", "V", "B", "B", "B", "B", "B", "B", "V", "V", "V", "B", "B", "B", "B", "B", "B", "V", "V", "V", "B", "B", "B", "B", "B", "B", "V", "V", "V"], "cartesian_positions_angstrom": [[-0.002, 1.798, -15.472], [-3.108, 1.798, -15.472], [3.104, 1.798, -15.472], [-1.554, 2.692, -15.462], [1.551, 2.692, -15.462], [-0.002, 0.002, -15.462], [-1.554, 0.901, -14.019], [-0.002, 3.591, -14.019], [1.552, 0.901, -14.019], [-1.554, 2.691, -12.508], [1.551, 2.691, -12.508], [-4.66, 2.691, -12.508], [-3.108, 1.798, -12.515], [-1.554, 4.488, -12.515], [-0.002, 1.798, -12.515], [-0.001, -0.0, -10.269], [1.552, 2.689, -10.269], [-1.554, 2.689, -10.269], [1.552, 0.896, -9.661], [-1.554, 0.896, -9.661], [-0.0, 3.586, -9.661], [-1.554, 0.896, -7.766], [-0.0, 3.586, -7.766], [1.553, 0.896, -7.766], [1.552, 2.69, -7.169], [4.658, 2.69, -7.169], [-1.553, 2.69, -7.169], [-1.553, 2.69, -5.273], [-0.0, -0.0, -5.273], [1.553, 2.69, -5.273], [1.552, 0.896, -4.678], [-1.553, 0.897, -4.678], [0.0, 3.586, -4.678], [1.553, 0.897, -2.781], [-1.553, 0.897, -2.781], [0.0, 3.586, -2.781], [-1.553, 2.69, -2.193], [0.0, 0.0, -2.193], [1.553, 2.69, -2.193], [-1.553, 2.69, -0.294], [0.0, 0.0, -0.294], [1.553, 2.69, -0.294], [1.553, 0.897, 0.294], [-1.553, 0.897, 0.294], [0.0, 3.586, 0.294], [1.553, 0.897, 2.193], [-1.553, 0.897, 2.193], [0.0, 3.586, 2.193], [-1.553, 2.69, 2.781], [0.0, 0.0, 2.781], [1.553, 2.69, 2.781], [-1.552, 2.688, 4.685], [0.001, -0.001, 4.685], [1.554, 2.688, 4.685], [1.554, 0.895, 5.275], [-1.552, 0.895, 5.275], [0.001, 3.585, 5.275], [0.001, 3.584, 7.18], [-3.105, 3.584, 7.18], [-1.552, 0.894, 7.18], [1.554, 2.687, 7.768], [-1.552, 2.687, 7.768], [4.66, 2.687, 7.768], [1.555, 2.687, 9.676], [-1.551, 2.687, 9.676], [0.002, -0.003, 9.676], [0.002, 3.583, 10.238], [-3.104, 3.583, 10.238], [-1.551, 0.893, 10.238], [-1.551, 0.892, 12.226], [1.555, 0.892, 12.226], [0.002, 3.582, 12.226], [1.555, 4.478, 13.522], [0.002, 1.788, 13.522], [3.108, 1.788, 13.522], [1.555, 2.686, 13.523], [4.661, 2.686, 13.523], [-1.551, 2.686, 13.523], [0.002, 3.582, 15.067], [1.555, 0.892, 15.067], [3.108, 3.582, 15.067], [3.108, 1.79, 16.525], [1.555, 2.685, 16.522], [0.002, 1.79, 16.525], [-1.551, 2.685, 16.522], [1.555, 4.479, 16.525], [4.661, 2.685, 16.522], [3.108, 3.582, 18.016], [0.002, 3.582, 18.016], [1.555, 0.892, 18.016], [3.108, 1.791, 19.492], [1.555, 2.685, 19.491], [0.002, 1.791, 19.492], [-1.551, 2.685, 19.491], [1.555, 4.481, 19.492], [4.661, 2.685, 19.491], [3.108, 3.583, 20.971], [0.002, 3.583, 20.971], [1.555, 0.893, 20.971]]}}, {"contact_face": "(11-20)", "contact_strains_percent": [4.0, 3.1], "area_angstrom2": 33.4, "formula": "Al36B34N36V18", "electron_barrier_eV": 1.68, "hole_barrier_eV": 3.93, "interface_energy_J_per_m2": 2.95, "rough_electron_barrier_at_the_opposite_face_eV": 2.58, "k_mesh": [6, 6, 1], "largest_force_eV_per_angstrom": 0.061, "relaxation_settled": true, "thickest_mixed_layer_angstrom": 0.0, "contact_atoms": 52, "contact_atoms_over_3.6_angstrom_from_the_semiconductors": 34, "structure_from_the_learned_potential": {"lattice_angstrom": [[6.212, 0.0, 0.0], [3.106, 5.38, 0.0], [-3.304, -0.477, 36.02]], "species": ["B", "B", "B", "B", "V", "V", "V", "V", "B", "B", "B", "B", "V", "V", "B", "B", "B", "B", "Al", "Al", "Al", "Al", "N", "N", "N", "N", "Al", "Al", "Al", "Al", "N", "N", "N", "N", "Al", "Al", "Al", "Al", "N", "N", "N", "N", "Al", "Al", "Al", "Al", "N", "N", "N", "N", "Al", "Al", "Al", "Al", "N", "N", "N", "N", "Al", "Al", "Al", "Al", "N", "N", "N", "N", "Al", "Al", "Al", "Al", "N", "N", "N", "N", "Al", "Al", "Al", "Al", "N", "N", "N", "N", "Al", "Al", "Al", "Al", "N", "N", "N", "N", "B", "B", "V", "V", "B", "B", "B", "B", "V", "V", "B", "B", "B", "B", "V", "V", "B", "B", "B", "B", "V", "V", "B", "B", "B", "B", "V", "V", "B", "B", "B", "B", "V", "V"], "cartesian_positions_angstrom": [[3.608, 0.66, -15.3], [2.055, 3.35, -15.3], [3.603, 4.243, -15.297], [5.156, 1.554, -15.297], [5.934, 3.788, -15.308], [1.275, 1.098, -15.308], [8.255, 5.154, -13.84], [3.596, 2.464, -13.84], [2.832, 0.195, -13.809], [7.491, 2.885, -13.809], [5.947, 1.996, -13.794], [4.394, 4.686, -13.794], [5.965, 3.752, -12.408], [1.306, 1.062, -12.408], [3.634, 0.661, -12.351], [2.081, 3.351, -12.351], [3.571, 4.278, -12.32], [5.124, 1.588, -12.32], [4.665, 2.616, -10.274], [3.112, 5.306, -10.274], [7.8, 2.766, -10.25], [3.142, 0.077, -10.25], [1.532, 0.936, -9.763], [6.191, 3.625, -9.763], [3.153, 3.545, -9.594], [4.706, 0.855, -9.594], [1.538, 0.908, -7.768], [6.196, 3.598, -7.768], [3.122, 3.575, -7.71], [4.675, 0.886, -7.71], [3.088, 0.006, -7.198], [7.747, 2.696, -7.198], [4.678, 2.684, -7.162], [3.125, 5.373, -7.162], [0.007, -0.001, -5.255], [7.759, 2.691, -5.268], [6.206, 5.381, -5.268], [4.666, 2.688, -5.255], [4.658, 0.891, -4.693], [6.213, 3.591, -4.688], [1.554, 0.901, -4.688], [3.105, 3.581, -4.693], [4.659, 0.897, -2.781], [6.212, 3.586, -2.781], [1.553, 0.897, -2.781], [3.106, 3.586, -2.781], [0.0, 0.0, -2.193], [7.765, 2.69, -2.193], [6.212, 5.38, -2.193], [4.659, 2.69, -2.193], [0.0, 0.0, -0.294], [7.765, 2.69, -0.294], [6.212, 5.38, -0.294], [4.659, 2.69, -0.294], [4.659, 0.897, 0.294], [6.212, 3.586, 0.294], [1.553, 0.897, 0.294], [3.106, 3.586, 0.294], [4.659, 0.897, 2.193], [6.212, 3.586, 2.193], [1.553, 0.897, 2.193], [3.106, 3.586, 2.193], [0.0, 0.0, 2.781], [7.765, 2.69, 2.781], [6.212, 5.38, 2.781], [4.659, 2.69, 2.781], [-0.001, -0.001, 4.668], [7.768, 2.691, 4.668], [6.215, 5.381, 4.668], [4.658, 2.689, 4.668], [4.661, 0.897, 5.295], [6.211, 3.585, 5.275], [1.552, 0.896, 5.275], [3.108, 3.587, 5.295], [6.205, 3.583, 7.146], [1.546, 0.893, 7.146], [4.665, 0.901, 7.181], [3.112, 3.59, 7.181], [7.755, 2.684, 7.772], [6.202, 5.374, 7.772], [0.01, 0.006, 7.812], [4.669, 2.695, 7.812], [7.746, 2.678, 9.622], [6.194, 5.368, 9.622], [9.308, 5.373, 9.697], [4.65, 2.683, 9.697], [3.082, 3.571, 10.238], [4.635, 0.881, 10.238], [1.556, 0.897, 10.307], [6.215, 3.587, 10.307], [1.854, 1.062, 11.786], [6.513, 3.751, 11.786], [2.664, 3.331, 12.103], [4.217, 0.641, 12.103], [7.263, 4.195, 13.27], [2.604, 1.505, 13.27], [8.867, 5.121, 13.302], [4.208, 2.431, 13.302], [6.55, 1.993, 13.432], [4.997, 4.683, 13.432], [0.306, 0.179, 14.805], [4.965, 2.869, 14.805], [6.509, 3.761, 14.809], [1.85, 1.072, 14.809], [2.635, 3.318, 14.844], [4.188, 0.628, 14.844], [4.178, 2.415, 16.289], [8.837, 5.105, 16.289], [2.638, 1.526, 16.287], [7.297, 4.216, 16.287], [6.508, 1.968, 16.287], [4.955, 4.658, 16.287], [1.848, 1.071, 17.765], [6.507, 3.761, 17.765], [0.307, 0.181, 17.767], [4.966, 2.871, 17.767], [4.184, 0.625, 17.763], [2.631, 3.314, 17.763], [8.838, 5.105, 19.244], [4.179, 2.415, 19.244], [7.296, 4.214, 19.245], [2.637, 1.524, 19.245], [4.96, 4.663, 19.252], [6.513, 1.973, 19.252]]}, "structure_relaxed_in_r2scan": {"lattice_angstrom": [[6.212, 0.0, 0.0], [3.106, 5.38, 0.0], [-3.32, -0.387, 36.019]], "species": ["B", "B", "B", "B", "V", "V", "V", "V", "B", "B", "B", "B", "V", "V", "B", "B", "B", "B", "Al", "Al", "Al", "Al", "N", "N", "N", "N", "Al", "Al", "Al", "Al", "N", "N", "N", "N", "Al", "Al", "Al", "Al", "N", "N", "N", "N", "Al", "Al", "Al", "Al", "N", "N", "N", "N", "Al", "Al", "Al", "Al", "N", "N", "N", "N", "Al", "Al", "Al", "Al", "N", "N", "N", "N", "Al", "Al", "Al", "Al", "N", "N", "N", "N", "Al", "Al", "Al", "Al", "N", "N", "N", "N", "Al", "Al", "Al", "Al", "N", "N", "N", "N", "B", "B", "V", "V", "B", "B", "B", "B", "V", "V", "B", "B", "B", "B", "V", "V", "B", "B", "B", "B", "V", "V", "B", "B", "B", "B", "V", "V", "B", "B", "B", "B", "V", "V"], "cartesian_positions_angstrom": [[3.634, 0.57, -15.326], [2.082, 3.26, -15.326], [3.629, 4.154, -15.324], [5.182, 1.464, -15.324], [5.962, 3.702, -15.331], [1.304, 1.012, -15.331], [8.291, 5.059, -13.888], [3.632, 2.37, -13.888], [2.853, 0.112, -13.836], [7.512, 2.801, -13.836], [5.967, 1.904, -13.827], [4.414, 4.594, -13.827], [5.963, 3.671, -12.482], [1.304, 0.981, -12.482], [3.658, 0.556, -12.385], [2.105, 3.246, -12.385], [3.608, 4.168, -12.347], [5.161, 1.478, -12.347], [4.655, 2.665, -10.32], [3.102, 5.355, -10.32], [7.798, 2.766, -10.265], [3.139, 0.076, -10.265], [1.543, 0.943, -9.732], [6.202, 3.632, -9.732], [3.136, 3.582, -9.604], [4.689, 0.892, -9.604], [1.537, 0.918, -7.792], [6.196, 3.608, -7.792], [3.115, 3.595, -7.739], [4.668, 0.906, -7.739], [3.089, 0.017, -7.185], [7.748, 2.706, -7.185], [4.669, 2.701, -7.156], [3.116, 5.391, -7.156], [0.003, 0.008, -5.267], [7.757, 2.698, -5.279], [6.204, 5.388, -5.279], [4.662, 2.698, -5.267], [4.655, 0.901, -4.68], [6.211, 3.597, -4.675], [1.552, 0.907, -4.675], [3.102, 3.59, -4.68], [4.659, 0.897, -2.781], [6.212, 3.586, -2.781], [1.553, 0.897, -2.781], [3.106, 3.586, -2.781], [0.0, 0.0, -2.193], [7.765, 2.69, -2.193], [6.212, 5.38, -2.193], [4.659, 2.69, -2.193], [0.0, 0.0, -0.294], [7.765, 2.69, -0.294], [6.212, 5.38, -0.294], [4.659, 2.69, -0.294], [4.659, 0.897, 0.294], [6.212, 3.586, 0.294], [1.553, 0.897, 0.294], [3.106, 3.586, 0.294], [4.659, 0.897, 2.193], [6.212, 3.586, 2.193], [1.553, 0.897, 2.193], [3.106, 3.586, 2.193], [0.0, 0.0, 2.781], [7.765, 2.69, 2.781], [6.212, 5.38, 2.781], [4.659, 2.69, 2.781], [-0.004, -0.002, 4.679], [7.767, 2.691, 4.678], [6.214, 5.381, 4.678], [4.655, 2.687, 4.679], [4.659, 0.897, 5.286], [6.209, 3.585, 5.261], [1.551, 0.895, 5.261], [3.106, 3.586, 5.286], [6.202, 3.58, 7.147], [1.543, 0.89, 7.147], [4.666, 0.9, 7.196], [3.113, 3.59, 7.196], [7.751, 2.681, 7.742], [6.198, 5.371, 7.742], [0.011, 0.006, 7.79], [4.67, 2.696, 7.79], [7.736, 2.672, 9.619], [6.182, 5.362, 9.619], [9.306, 5.372, 9.715], [4.648, 2.683, 9.715], [3.07, 3.565, 10.179], [4.623, 0.875, 10.179], [1.563, 0.902, 10.284], [6.222, 3.592, 10.284], [1.826, 1.052, 11.792], [6.484, 3.742, 11.792], [2.677, 3.338, 12.075], [4.23, 0.649, 12.075], [7.291, 4.209, 13.26], [2.632, 1.519, 13.26], [8.88, 5.126, 13.275], [4.221, 2.436, 13.275], [6.542, 1.983, 13.395], [4.989, 4.673, 13.395], [0.314, 0.181, 14.78], [4.973, 2.871, 14.78], [6.522, 3.765, 14.787], [1.863, 1.075, 14.787], [2.629, 3.31, 14.821], [4.182, 0.62, 14.821], [4.188, 2.418, 16.267], [8.847, 5.107, 16.267], [2.647, 1.528, 16.268], [7.306, 4.217, 16.268], [6.531, 1.976, 16.251], [4.978, 4.666, 16.251], [1.858, 1.072, 17.743], [6.516, 3.761, 17.743], [0.321, 0.185, 17.742], [4.98, 2.875, 17.742], [4.199, 0.629, 17.741], [2.646, 3.319, 17.741], [8.848, 5.108, 19.218], [4.189, 2.418, 19.218], [7.309, 4.218, 19.22], [2.65, 1.528, 19.22], [4.972, 4.666, 19.231], [6.525, 1.976, 19.231]]}}, {"contact_face": "(10-11)", "contact_strains_percent": [3.5, -4.7], "area_angstrom2": 58.5, "formula": "Al63B69N63V35", "electron_barrier_eV": 2.72, "hole_barrier_eV": 2.89, "interface_energy_J_per_m2": 2.76, "rough_electron_barrier_at_the_opposite_face_eV": 2.71, "k_mesh": [4, 4, 1], "largest_force_eV_per_angstrom": 0.061, "relaxation_settled": true, "thickest_mixed_layer_angstrom": 0.0, "contact_atoms": 104, "contact_atoms_over_3.6_angstrom_from_the_semiconductors": 75, "structure_from_the_learned_potential": {"lattice_angstrom": [[6.212, 5.38, 0.0], [-7.765, 2.69, 0.0], [-4.452, 0.616, 36.784]], "species": ["B", "B", "B", "B", "B", "V", "V", "V", "V", "V", "B", "B", "B", "B", "B", "B", "B", "B", "B", "V", "V", "B", "V", "V", "V", "B", "B", "B", "B", "B", "Al", "Al", "Al", "Al", "Al", "Al", "Al", "N", "N", "N", "N", "N", "N", "N", "Al", "Al", "Al", "Al", "Al", "Al", "Al", "N", "N", "N", "N", "N", "N", "N", "Al", "Al", "Al", "Al", "Al", "Al", "Al", "N", "N", "N", "N", "N", "N", "N", "Al", "Al", "Al", "Al", "Al", "Al", "Al", "N", "N", "N", "N", "N", "N", "N", "Al", "Al", "Al", "Al", "Al", "Al", "Al", "N", "N", "N", "N", "N", "N", "N", "Al", "Al", "Al", "Al", "Al", "Al", "Al", "N", "N", "N", "N", "N", "N", "N", "Al", "Al", "Al", "Al", "Al", "Al", "Al", "N", "N", "N", "N", "N", "N", "N", "Al", "Al", "Al", "Al", "Al", "Al", "Al", "N", "N", "N", "N", "N", "N", "N", "Al", "Al", "Al", "Al", "Al", "Al", "Al", "N", "N", "N", "N", "N", "N", "N", "B", "B", "B", "B", "V", "V", "V", "V", "V", "B", "B", "B", "B", "B", "B", "B", "B", "B", "B", "V", "V", "V", "V", "V", "B", "B", "B", "B", "B", "B", "B", "B", "B", "B", "V", "V", "V", "V", "V", "B", "B", "B", "B", "B", "B", "B", "B", "B", "B", "V", "V", "V", "V", "V", "B", "B", "B", "B", "B", "B", "B", "B", "B", "B", "V", "V", "V", "V", "V", "B", "B", "B", "B", "B"], "cartesian_positions_angstrom": [[1.807, 4.162, -15.027], [-3.476, 1.482, -15.024], [0.874, 1.466, -15.012], [-2.546, 4.17, -15.007], [-1.612, 6.85, -15.0], [-0.414, 4.937, -14.691], [-1.348, 2.243, -14.69], [-5.694, 2.249, -14.684], [3.934, 4.934, -14.686], [-4.763, 4.937, -14.68], [1.699, 5.709, -14.37], [0.768, 3.012, -14.364], [-3.593, 3.027, -14.34], [-0.171, 0.322, -14.33], [-2.662, 5.711, -14.316], [-0.253, 3.371, -12.964], [0.68, 6.058, -12.955], [-1.175, 0.681, -12.884], [-4.608, 3.371, -12.864], [1.872, 4.14, -12.866], [-3.408, 1.446, -12.861], [-3.662, 6.059, -12.821], [0.941, 1.443, -12.83], [-2.474, 4.127, -12.822], [-1.535, 6.809, -12.794], [-0.393, 4.925, -12.43], [-1.357, 2.263, -12.416], [-5.7, 2.226, -12.406], [3.894, 4.959, -12.379], [-4.806, 4.944, -12.365], [-4.69, 2.666, -10.309], [-3.145, 5.4, -10.287], [-0.015, 5.338, -10.296], [-1.546, 2.65, -10.264], [1.6, 2.694, -10.257], [0.009, 0.03, -10.244], [3.119, 5.361, -10.242], [-3.116, 3.585, -9.731], [-1.567, 6.289, -9.72], [1.541, 6.259, -9.692], [0.009, 3.558, -9.663], [-6.2, 3.594, -9.658], [-1.546, 0.881, -9.633], [3.117, 3.59, -9.622], [-3.108, 3.587, -7.768], [-1.556, 6.279, -7.76], [1.55, 6.272, -7.758], [0.002, 3.58, -7.749], [-6.208, 3.591, -7.732], [-1.554, 0.896, -7.726], [3.107, 3.588, -7.716], [-0.006, 5.38, -7.192], [-4.653, 2.687, -7.187], [-1.559, 2.695, -7.182], [-3.098, 5.374, -7.183], [-1.548, 8.065, -7.176], [3.1, 5.384, -7.164], [1.552, 2.69, -7.16], [-4.656, 2.688, -5.269], [-3.102, 5.376, -5.265], [-1.554, 2.693, -5.267], [-0.001, 5.381, -5.272], [0.002, -0.003, -5.261], [1.552, 2.69, -5.255], [3.104, 5.382, -5.257], [-6.21, 3.583, -4.688], [3.109, 3.585, -4.688], [-3.107, 3.585, -4.687], [-1.553, 6.274, -4.688], [-1.551, 0.898, -4.69], [-0.002, 3.589, -4.688], [1.549, 6.276, -4.688], [-6.212, 3.586, -2.781], [3.106, 3.586, -2.781], [-3.106, 3.586, -2.781], [-1.553, 6.276, -2.781], [-1.553, 0.897, -2.781], [0.0, 3.586, -2.781], [1.553, 6.276, -2.781], [-4.659, 2.69, -2.193], [-3.106, 5.38, -2.193], [-1.553, 2.69, -2.193], [0.0, 5.38, -2.193], [0.0, 0.0, -2.193], [1.553, 2.69, -2.193], [3.106, 5.38, -2.193], [-4.659, 2.69, -0.294], [-3.106, 5.38, -0.294], [-1.553, 2.69, -0.294], [0.0, 5.38, -0.294], [0.0, 0.0, -0.294], [1.553, 2.69, -0.294], [3.106, 5.38, -0.294], [-6.212, 3.586, 0.294], [3.106, 3.586, 0.294], [-3.106, 3.586, 0.294], [-1.553, 6.276, 0.294], [-1.553, 0.897, 0.294], [0.0, 3.586, 0.294], [1.553, 6.276, 0.294], [-6.212, 3.586, 2.193], [3.106, 3.586, 2.193], [-3.106, 3.586, 2.193], [-1.553, 6.276, 2.193], [-1.553, 0.897, 2.193], [0.0, 3.586, 2.193], [1.553, 6.276, 2.193], [-4.659, 2.69, 2.781], [-3.106, 5.38, 2.781], [-1.553, 2.69, 2.781], [0.0, 5.38, 2.781], [0.0, 0.0, 2.781], [1.553, 2.69, 2.781], [3.106, 5.38, 2.781], [-4.661, 2.692, 4.668], [-3.109, 5.381, 4.677], [-1.55, 2.688, 4.68], [0.004, 5.379, 4.672], [0.002, 0.0, 4.675], [1.555, 2.691, 4.668], [3.108, 5.378, 4.674], [-6.211, 3.592, 5.288], [3.097, 3.586, 5.288], [-3.112, 3.583, 5.271], [-1.55, 6.275, 5.276], [-1.552, 0.89, 5.282], [0.01, 3.586, 5.282], [1.556, 6.28, 5.276], [-3.111, 3.581, 7.154], [1.558, 6.276, 7.156], [-1.55, 6.273, 7.161], [-1.552, 0.898, 7.172], [0.016, 3.586, 7.172], [-6.217, 3.598, 7.176], [3.091, 3.582, 7.181], [-1.547, 2.702, 7.73], [-3.113, 5.373, 7.746], [0.017, 5.389, 7.77], [-7.754, 2.686, 7.781], [3.1, 5.379, 7.788], [-4.678, 2.684, 7.799], [1.553, 2.682, 7.86], [-1.512, 2.708, 9.607], [-3.133, 5.357, 9.614], [0.015, 5.349, 9.643], [6.174, 5.375, 9.654], [-4.666, 2.654, 9.662], [3.169, 5.359, 9.673], [1.535, 2.753, 9.786], [-3.112, 3.548, 10.159], [-1.564, 6.237, 10.167], [-1.53, 0.954, 10.173], [-0.039, 3.639, 10.297], [3.155, 3.573, 10.317], [1.571, 6.263, 10.344], [-6.226, 3.555, 10.416], [-2.84, 3.354, 11.672], [-1.772, 6.051, 11.696], [2.294, 5.983, 11.749], [0.803, 0.728, 11.828], [-1.561, 1.324, 12.258], [3.696, 4.109, 12.311], [-0.602, 4.023, 12.344], [-4.938, 4.032, 12.421], [0.375, 6.721, 12.435], [-2.75, 4.855, 12.502], [-1.802, 7.556, 12.505], [-3.706, 2.138, 12.545], [0.632, 2.16, 12.66], [1.549, 4.787, 12.666], [-3.857, 5.218, 13.848], [4.844, 5.206, 13.848], [-0.473, 2.501, 13.886], [-4.772, 2.5, 13.914], [0.47, 5.184, 13.919], [-1.724, 5.972, 14.236], [-2.654, 3.276, 14.242], [1.68, 3.281, 14.24], [-7.018, 3.272, 14.269], [2.623, 5.969, 14.277], [3.815, 4.055, 14.556], [-4.878, 4.055, 14.578], [-1.481, 1.347, 14.576], [-0.552, 4.038, 14.584], [0.398, 6.735, 14.608], [-0.688, 7.114, 15.887], [1.801, 1.736, 15.874], [-2.544, 1.73, 15.88], [2.738, 4.42, 15.87], [-1.618, 4.422, 15.875], [-0.418, 2.497, 16.221], [0.509, 5.188, 16.226], [-3.836, 5.196, 16.209], [-4.772, 2.504, 16.225], [4.865, 5.19, 16.214], [-6.993, 3.275, 16.54], [1.705, 3.274, 16.533], [-2.648, 3.273, 16.528], [2.636, 5.959, 16.536], [-1.717, 5.961, 16.53], [-0.303, 0.956, 17.841], [0.631, 3.644, 17.842], [-3.719, 3.646, 17.837], [1.562, 6.334, 17.843], [-2.788, 6.335, 17.836], [-1.593, 4.414, 18.171], [-0.66, 7.103, 18.172], [2.756, 4.413, 18.171], [1.826, 1.725, 18.171], [-2.524, 1.725, 18.172], [-0.397, 2.494, 18.505], [0.536, 5.183, 18.507], [-3.815, 5.184, 18.501], [-4.745, 2.494, 18.506], [4.882, 5.184, 18.502], [-1.475, 2.867, 19.804], [-0.543, 5.558, 19.802], [2.871, 2.869, 19.8], [-5.825, 2.869, 19.8], [3.803, 5.558, 19.802], [-2.766, 6.328, 20.124], [-0.28, 0.95, 20.131], [1.582, 6.325, 20.136], [0.651, 3.638, 20.138], [-3.698, 3.636, 20.126], [-1.562, 4.404, 20.469], [-0.632, 7.095, 20.468], [2.78, 4.407, 20.474], [1.848, 1.717, 20.472], [-2.496, 1.715, 20.473]]}, "structure_relaxed_in_r2scan": {"lattice_angstrom": [[6.212, 5.38, 0.0], [-7.765, 2.69, 0.0], [-4.429, 0.581, 36.851]], "species": ["B", "B", "B", "B", "B", "V", "V", "V", "V", "V", "B", "B", "B", "B", "B", "B", "B", "B", "B", "V", "V", "B", "V", "V", "V", "B", "B", "B", "B", "B", "Al", "Al", "Al", "Al", "Al", "Al", "Al", "N", "N", "N", "N", "N", "N", "N", "Al", "Al", "Al", "Al", "Al", "Al", "Al", "N", "N", "N", "N", "N", "N", "N", "Al", "Al", "Al", "Al", "Al", "Al", "Al", "N", "N", "N", "N", "N", "N", "N", "Al", "Al", "Al", "Al", "Al", "Al", "Al", "N", "N", "N", "N", "N", "N", "N", "Al", "Al", "Al", "Al", "Al", "Al", "Al", "N", "N", "N", "N", "N", "N", "N", "Al", "Al", "Al", "Al", "Al", "Al", "Al", "N", "N", "N", "N", "N", "N", "N", "Al", "Al", "Al", "Al", "Al", "Al", "Al", "N", "N", "N", "N", "N", "N", "N", "Al", "Al", "Al", "Al", "Al", "Al", "Al", "N", "N", "N", "N", "N", "N", "N", "Al", "Al", "Al", "Al", "Al", "Al", "Al", "N", "N", "N", "N", "N", "N", "N", "B", "B", "B", "B", "V", "V", "V", "V", "V", "B", "B", "B", "B", "B", "B", "B", "B", "B", "B", "V", "V", "V", "V", "V", "B", "B", "B", "B", "B", "B", "B", "B", "B", "B", "V", "V", "V", "V", "V", "B", "B", "B", "B", "B", "B", "B", "B", "B", "B", "V", "V", "V", "V", "V", "B", "B", "B", "B", "B", "B", "B", "B", "B", "B", "V", "V", "V", "V", "V", "B", "B", "B", "B", "B"], "cartesian_positions_angstrom": [[1.817, 4.179, -15.036], [-3.468, 1.498, -15.03], [0.88, 1.484, -15.026], [-2.542, 4.187, -15.02], [-1.609, 6.867, -15.016], [-0.417, 4.958, -14.707], [-1.343, 2.256, -14.714], [-5.696, 2.272, -14.698], [3.938, 4.948, -14.708], [-4.76, 4.957, -14.704], [1.698, 5.731, -14.394], [0.768, 3.033, -14.39], [-3.593, 3.047, -14.367], [-0.176, 0.344, -14.359], [-2.666, 5.732, -14.345], [-0.254, 3.389, -12.992], [0.681, 6.081, -12.975], [-1.194, 0.704, -12.934], [-4.61, 3.4, -12.908], [1.864, 4.151, -12.887], [-3.41, 1.463, -12.884], [-3.677, 6.087, -12.868], [0.939, 1.468, -12.86], [-2.471, 4.154, -12.857], [-1.533, 6.844, -12.832], [-0.376, 4.934, -12.429], [-1.344, 2.276, -12.42], [-5.676, 2.242, -12.402], [3.894, 4.979, -12.39], [-4.8, 4.961, -12.381], [-4.681, 2.649, -10.309], [-3.121, 5.381, -10.306], [-0.013, 5.334, -10.283], [-1.549, 2.662, -10.26], [1.58, 2.695, -10.271], [0.011, 0.03, -10.279], [3.128, 5.368, -10.259], [-3.122, 3.574, -9.702], [-1.559, 6.285, -9.694], [1.545, 6.243, -9.676], [0.003, 3.557, -9.645], [-6.197, 3.593, -9.658], [-1.543, 0.885, -9.631], [3.121, 3.586, -9.642], [-3.11, 3.583, -7.778], [-1.555, 6.28, -7.773], [1.551, 6.268, -7.769], [0.001, 3.578, -7.755], [-6.209, 3.589, -7.755], [-1.55, 0.892, -7.746], [3.11, 3.585, -7.749], [-0.005, 5.378, -7.179], [-4.657, 2.684, -7.179], [-1.56, 2.69, -7.171], [-3.101, 5.374, -7.177], [-1.548, 8.066, -7.167], [3.104, 5.378, -7.165], [1.556, 2.689, -7.162], [-4.657, 2.687, -5.274], [-3.103, 5.377, -5.273], [-1.556, 2.691, -5.271], [-0.002, 5.379, -5.275], [0.002, -0.002, -5.268], [1.553, 2.689, -5.266], [3.104, 5.379, -5.267], [-6.21, 3.584, -4.681], [3.108, 3.584, -4.681], [-3.108, 3.586, -4.681], [-1.553, 6.274, -4.68], [-1.553, 0.896, -4.682], [-0.001, 3.586, -4.682], [1.551, 6.275, -4.681], [-6.212, 3.586, -2.781], [3.106, 3.586, -2.781], [-3.106, 3.586, -2.781], [-1.553, 6.276, -2.781], [-1.553, 0.897, -2.781], [0.0, 3.586, -2.781], [1.553, 6.276, -2.781], [-4.659, 2.69, -2.193], [-3.106, 5.38, -2.193], [-1.553, 2.69, -2.193], [0.0, 5.38, -2.193], [0.0, 0.0, -2.193], [1.553, 2.69, -2.193], [3.106, 5.38, -2.193], [-4.659, 2.69, -0.294], [-3.106, 5.38, -0.294], [-1.553, 2.69, -0.294], [0.0, 5.38, -0.294], [0.0, 0.0, -0.294], [1.553, 2.69, -0.294], [3.106, 5.38, -0.294], [-6.212, 3.586, 0.294], [3.106, 3.586, 0.294], [-3.106, 3.586, 0.294], [-1.553, 6.276, 0.294], [-1.553, 0.897, 0.294], [0.0, 3.586, 0.294], [1.553, 6.276, 0.294], [-6.212, 3.586, 2.193], [3.106, 3.586, 2.193], [-3.106, 3.586, 2.193], [-1.553, 6.276, 2.193], [-1.553, 0.897, 2.193], [0.0, 3.586, 2.193], [1.553, 6.276, 2.193], [-4.659, 2.69, 2.781], [-3.106, 5.38, 2.781], [-1.553, 2.69, 2.781], [0.0, 5.38, 2.781], [0.0, 0.0, 2.781], [1.553, 2.69, 2.781], [3.106, 5.38, 2.781], [-4.663, 2.694, 4.677], [-3.111, 5.38, 4.685], [-1.551, 2.691, 4.688], [0.001, 5.38, 4.679], [-0.0, 0.001, 4.682], [1.552, 2.692, 4.675], [3.105, 5.38, 4.681], [-6.213, 3.595, 5.278], [3.097, 3.587, 5.275], [-3.113, 3.584, 5.265], [-1.552, 6.275, 5.267], [-1.553, 0.893, 5.268], [0.009, 3.59, 5.274], [1.553, 6.282, 5.266], [-3.113, 3.581, 7.163], [1.553, 6.28, 7.16], [-1.551, 6.271, 7.166], [-1.552, 0.903, 7.17], [0.014, 3.593, 7.179], [-6.22, 3.601, 7.18], [3.089, 3.584, 7.178], [-1.545, 2.704, 7.712], [-3.119, 5.376, 7.728], [0.013, 5.393, 7.763], [-7.762, 2.686, 7.752], [3.101, 5.381, 7.755], [-4.681, 2.687, 7.776], [1.55, 2.689, 7.835], [-1.509, 2.712, 9.614], [-3.144, 5.354, 9.617], [0.011, 5.364, 9.668], [6.159, 5.376, 9.642], [-4.675, 2.665, 9.666], [3.161, 5.375, 9.658], [1.527, 2.752, 9.79], [-3.108, 3.547, 10.117], [-1.588, 6.243, 10.142], [-1.539, 0.96, 10.147], [-0.04, 3.645, 10.277], [3.15, 3.594, 10.292], [1.58, 6.267, 10.293], [-6.248, 3.56, 10.355], [-2.889, 3.375, 11.638], [-1.714, 6.051, 11.679], [2.248, 6.004, 11.722], [0.85, 0.71, 11.814], [-1.582, 1.317, 12.28], [3.64, 4.108, 12.305], [-0.646, 4.031, 12.353], [-4.942, 4.012, 12.493], [0.344, 6.735, 12.494], [-2.754, 4.862, 12.491], [-1.809, 7.56, 12.505], [-3.732, 2.15, 12.549], [0.637, 2.131, 12.665], [1.532, 4.808, 12.661], [-3.848, 5.212, 13.852], [4.851, 5.198, 13.858], [-0.474, 2.499, 13.883], [-4.768, 2.493, 13.946], [0.457, 5.179, 13.928], [-1.722, 5.972, 14.3], [-2.66, 3.259, 14.298], [1.696, 3.276, 14.212], [-7.012, 3.27, 14.326], [2.637, 5.964, 14.316], [3.834, 4.045, 14.577], [-4.856, 4.048, 14.626], [-1.469, 1.34, 14.598], [-0.556, 4.031, 14.598], [0.412, 6.724, 14.647], [-0.677, 7.104, 15.921], [1.813, 1.727, 15.899], [-2.534, 1.718, 15.904], [2.748, 4.409, 15.888], [-1.611, 4.412, 15.902], [-0.413, 2.493, 16.254], [0.523, 5.169, 16.257], [-3.83, 5.188, 16.251], [-4.759, 2.492, 16.26], [4.868, 5.178, 16.246], [-6.982, 3.268, 16.573], [1.72, 3.264, 16.568], [-2.635, 3.26, 16.564], [2.648, 5.948, 16.565], [-1.707, 5.952, 16.565], [-0.288, 0.946, 17.872], [0.647, 3.634, 17.872], [-3.705, 3.635, 17.87], [1.578, 6.323, 17.873], [-2.774, 6.326, 17.869], [-1.576, 4.408, 18.208], [-0.638, 7.091, 18.213], [2.774, 4.404, 18.211], [1.846, 1.713, 18.212], [-2.499, 1.713, 18.212], [-0.382, 2.486, 18.541], [0.55, 5.173, 18.544], [-3.8, 5.174, 18.541], [-4.731, 2.484, 18.542], [4.896, 5.175, 18.54], [-1.45, 2.852, 19.854], [-0.518, 5.542, 19.854], [2.895, 2.857, 19.852], [-5.8, 2.855, 19.852], [3.827, 5.544, 19.853], [-2.745, 6.316, 20.157], [-0.262, 0.935, 20.16], [1.604, 6.314, 20.164], [0.673, 3.621, 20.162], [-3.68, 3.625, 20.16], [-1.541, 4.392, 20.515], [-0.614, 7.083, 20.514], [2.802, 4.394, 20.524], [1.868, 1.706, 20.519], [-2.474, 1.702, 20.52]]}}], "notes_on_the_results": {"notes": ["the search could add or remove atoms at the chemical potentials given, as if from a reservoir, and the interface energy includes what that gained; had the two crystals been their only source, with pure elements left over, the same cells would give 2.70 J/m², or less if those elements reacted in turn"]}, "run_times": ["structure search with the learned potential PET-MAD, 4 runs (99 to 230 atoms): 682 to 1,491 s each on 16 vCPUs (AMD EPYC).", "r²SCAN relaxation in our DFT code, 3 runs (99 to 230 atoms): 171 to 284 s each on 16 vCPUs (AMD EPYC).", "r²SCAN single point in our DFT code (99 atoms): 343 s on 16 vCPUs (AMD EPYC).", "r²SCAN single point in our DFT code, 2 runs (124 to 230 atoms): 167 to 201 s each on 16 vCPUs (AMD EPYC)."]}